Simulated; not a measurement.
{"formula": "BaHI", "space_group": "P4/nmm", "property": "Seebeck coefficient against doping and temperature", "of": {"carriers": "holes"}, "method": {"name": "Boltzmann equation at a constant relaxation time, on r²SCAN's bands with spin–orbit coupling and without rVV10", "program": "The DFT code and BoltzTraP2 26.3.1", "known_error": "In our only tests with gaps over 1 eV in r²SCAN, on three oxides and TiCoSb, whose gaps reach 2.2 eV, it fell short of all 14 measured coefficients, typically by a third."}, "notes": ["BoltzTraP2 interpolated the bands from 102 k-points that symmetry leaves distinct, and misses further points near the edges by about 1 meV.", "Each mass is that of one parabolic band with as many holes and the same conductivity or Seebeck coefficient.", "The values without an axis are for grains of all orientations side by side.", "While one sign of carrier conducts, the coefficient depends on how the relaxation time changes with energy, and not on its length. The second set of values has scattering in proportion to the density of states, which in doped crystals missed measurements by more, nearly always falling short, and sometimes had the wrong sign.", "Doping only moves the Fermi level in the static crystal's bands, which is crude at 10²¹ per cm³. Phonon drag and polarons are left out, and whether the crystal can be so doped or so heated isn't calculated.", "The remaining notes are on the crystal's structure and ground state.", "The gap in r²SCAN+rVV10 is typically 20 to 30% too narrow, by our tests."], "structure": {"origin_choice": 2, "cell": {"a": 4.713, "c": 7.689}, "sites": [["Ba", "2c", 0.25, 0.25, 0.1731], ["H", "2a", 0.75, 0.25, 0], ["I", "2c", 0.25, 0.25, 0.6591]], "relaxed_in": "r²SCAN+rVV10", "starting_structure": "a measured one from the Crystallography Open Database"}, "values": {"net_doping_per_cm3": [1e+18, 1e+19, 1e+20, 1e+21], "seebeck_coefficient_microvolt_per_K": {"300 K": [456, 262, 102, 54], "600 K": [562, 365, 187, 92], "900 K": [640, 443, 257, 122]}, "seebeck_coefficient_with_scattering_by_density_of_states_microvolt_per_K": {"300 K": [397, 206, 55, -18], "600 K": [488, 292, 110, 3], "900 K": [548, 350, 162, 31]}, "seebeck_coefficient_by_axis_microvolt_per_K": {"a": {"300 K": [458, 264, 105, 66], "600 K": [570, 374, 198, 110], "900 K": [658, 461, 276, 141]}, "c": {"300 K": [453, 260, 98, 32], "600 K": [551, 354, 173, 57], "900 K": [615, 418, 228, 81]}}, "conductivity_over_relaxation_time_1e18_per_ohm_m_s": {"300 K": [0.036, 0.36, 3.2, 20], "600 K": [0.031, 0.3, 2.8, 19], "900 K": [0.025, 0.25, 2.4, 18]}, "conductivity_over_relaxation_time_by_axis_1e18_per_ohm_m_s": {"a": {"300 K": [0.029, 0.28, 2.6, 19], "600 K": [0.025, 0.25, 2.4, 19], "900 K": [0.022, 0.22, 2.1, 18]}, "c": {"300 K": [0.05, 0.5, 4.3, 21], "600 K": [0.041, 0.41, 3.6, 19], "900 K": [0.031, 0.31, 2.8, 17]}}, "fermi_level_below_the_valence_band_top_eV": {"300 K": [-0.07, -0.01, 0.09, 0.31], "600 K": [-0.21, -0.09, 0.06, 0.28], "900 K": [-0.37, -0.19, 0.0, 0.25]}, "conductivity_mass_in_electron_masses": {"300 K": [0.78, 0.79, 0.89, 1.4], "600 K": [0.92, 0.93, 1.0, 1.5], "900 K": [1.1, 1.1, 1.2, 1.6]}, "seebeck_mass_in_electron_masses": {"300 K": [0.75, 0.75, 0.79, 1.8], "600 K": [0.85, 0.86, 0.92, 1.6], "900 K": [1.0, 1.0, 1.1, 1.5]}, "highest_power_factor_over_relaxation_time_1e10_W_per_m_K2_s": {"300 K": 5.8, "600 K": 16, "900 K": 26}, "doping_at_that_power_factor_per_cm3": {"300 K": 1e+21, "600 K": 1e+21, "900 K": 1e+21}, "seebeck_coefficient_at_that_power_factor_microvolt_per_K": {"300 K": 54, "600 K": 92, "900 K": 122}, "with_a_coefficient_of_at_least_100_microvolt_per_K": {"highest_power_factor_over_relaxation_time_1e10_W_per_m_K2_s": {"300 K": 3.4, "600 K": 15}, "doping_at_that_power_factor_per_cm3": {"300 K": 5e+19, "600 K": 7e+20}, "seebeck_coefficient_at_that_power_factor_microvolt_per_K": {"300 K": 137, "600 K": 101}}, "gap_of_these_bands_eV": 3.01}, "ground_state": {"method": "r²SCAN+rVV10", "program": "dft", "energy_above_hull_meV_per_atom": 0, "magnetic_order": "none"}, "notes_on_the_results": {"notes": ["The bands have a gap of 3.01 eV, against a gap of 3.10 eV without spin–orbit coupling.", "Within 0.3 eV of their top, the valence bands have maxima at Z (one valley). Valleys with a barrier of under 15 meV between them count as one.", "The highest power factor is sought among the dopings of 10¹⁷ to 10²¹ per cm³ that give the coefficient the carriers' own sign, and leave the Fermi level within 0.5 eV of the gap. At 300, 600 and 900 K it is still rising at one of those limits. At 300 and 600 K its coefficient is under 100 μV/K in size, so the carriers' own conduction of heat would leave a poor thermoelectric."]}, "run_times": {"this_property": ["r²SCAN single point, 2 runs (6 atoms): 5 s (75 k-points) and 5 s (216 k-points) on 4 vCPUs (AMD EPYC).", "r²SCAN single point with band energies, 3 runs (6 atoms, 75 k-points): from 3 s (bands at 18 k-points) to 5 s (bands at 5 k-points) on 4 vCPUs (AMD EPYC), summing to 13 s.", "r²SCAN+SOC single point with band energies, 2 runs (6 atoms, 75 k-points): 7 s (bands at 32 k-points) and 12 s (bands at 79 k-points) on 16 vCPUs (AMD EPYC).", "r²SCAN+SOC single point with band energies (6 atoms, 75 k-points, bands at 19 k-points): 13 s on 4 vCPUs (AMD EPYC).", "BoltzTraP2, band interpolation and Boltzmann transport (6 atoms, 7 bands, 102 irreducible k-points): 4 s on 4 vCPUs (Intel Xeon).", "BoltzTraP2, band interpolation and search for valleys (6 atoms, 7 bands, 102 irreducible k-points): 2 s on 4 vCPUs (Intel Xeon).", "Together these used 7.9 vCPU-minutes."]}}